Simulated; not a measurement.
{"formula": "Sc4Ag2ZnIn", "space_group": "R-3m", "property": "optical response and colour of a metal", "method": {"name": "r²SCAN", "program": "dft", "known_error": "In our tests on 21 metals, its reflectance near 633 nm missed the measured one by 4 percentage points in the median, but by 19 to 28 in copper, TiN and AuAl₂, and in an earlier test by 38 in VN."}, "notes": ["The spectrum is that of independent particles, without local fields or spin–orbit coupling. The free electrons' damping isn't calculated, but taken as 0.1 eV. The transitions between bands are smeared by 0.1 eV, and their lifetimes, which would smooth peaks and dips, are left out.", "A reflectance is a flat surface's at normal incidence, and the colour is that of its mirror reflection in daylight. They and ε are means over polarisations. The film is free-standing and has that mean ε, and the sunlight is AM1.5G. The sphere is far smaller than the wavelength, and a value for a range is a mean over photon energy.", "r²SCAN puts the filled d bands of Ag too high, so any transitions from them begin too low, in a true metal by some tenths of an eV.", "The lowest plasmon is taken as the first energy at which ε₁ rises through zero with an ε₂ under 2, or under 5 if that zero is sharp. The strongest peak of energy loss can lie far higher. Over 8 eV ε₁ often grazes zero, so the plasmon can be many eV wide, and another zero could have counted. Its energy hasn't been tested against measurement."], "values": {"unscreened_plasma_energy_of_free_electrons_eV": 3.89, "polarisation_of_plasmon_and_onset": "none, as they are those of the mean ε", "lowest_plasmon_eV": 12.24, "interband_onset_eV": null, "reflectance_percent": {"450 nm": 44, "550 nm": 43, "633 nm": 43, "650 nm": 44}, "permittivity_at_633_nm": {"ε1": 1.7, "ε2": 12}, "interband_ε2": {"0.5 eV": 24, "0.75 eV": 8.4, "1 eV": 10, "1.25 eV": 15, "1.5 eV": 13, "2 eV": 12, "3 eV": 8.0, "5 eV": 6.8}, "colour_CIELAB": {"L*": 72, "a*": -1, "b*": 0, "C*": 1}, "sunlight_absorbed_by_an_opaque_piece_percent": 49, "daylight_through_a_10_nm_film_percent": 35, "width_of_hyperbolic_range_eV": 0.0, "absorption_of_a_small_sphere_in_water_um2_per_um3": {"400 to 700 nm": 21, "700 to 1350 nm": 9.8}, "mean_interband_ε2_from_800_to_2500_nm": 13}, "structure": {"cell": {"a": 4.857, "c": 23.804}, "sites": [["Sc", "6c", 0, 0, 0.1201], ["Sc", "6c", 0, 0, 0.3706], ["Ag", "6c", 0, 0, 0.2485], ["Zn", "3a", 0, 0, 0], ["In", "3b", 0, 0, 0.5]], "relaxed_in": "r²SCAN", "starting_structure": "a calculated one from the Alexandria database"}, "ground_state": {"method": "r²SCAN", "program": "dft", "energy_above_hull_meV_per_atom": 17, "magnetic_order": "none"}, "notes_on_the_results": {"notes": ["The mean ε₁ first rises through zero at 1.53 eV, but with an ε₂ of 13 that is too damped to count as a plasmon. The lowest zero that is sharp, or has little loss, is the plasmon at 12.24 eV.", "Up to 8 eV, the mean ε₂ of the transitions between bands has local peaks of 15 at 1.3 eV, 9.3 at 3.9 eV and 12 at 5.6 eV. It is already over 1 at 0.3 eV, the lowest energy that is looked at, so no onset is given. A clear window, in which it stays under 1 just above the plasmon, is looked for only where the plasmon lies under 5 eV.", "At 633 nm, depending on the polarisation, it reflects 43% across c and 45% along c, a contrast of 2 points.", "Between 0.5 and 5 eV, a small sphere of it in water absorbs with its most prominent peak at 4.84 eV, where its cross-section for each volume is 53 μm² per μm³ and ε is 0.74 + 6.9i for the polarisation that absorbs most. The sphere's plasmon needs ε₁ near −3.5 and a small ε₂.", "From 1.16 eV to 1.57 eV, ε₁ is negative for one polarisation and positive for another, and that is the widest of several such stretches. But to count as hyperbolic it has to be larger in size than ε₂ in both, and no such range is 0.05 eV wide. Within that stretch it comes nearest at 1.50 eV, where ε is −1.3 + 13i across c and 1.2 + 13i along c."]}, "run_times": {"this_property": ["r²SCAN single point with independent-particle optics (8 atoms, 392 k-points, 121 bands, k·p interpolation between the k-points): 63 s on 4 vCPUs (AMD EPYC)."]}}